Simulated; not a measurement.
{"series": "HfO2 with 4 X on cation sites, 2 Ti on cation sites and 2 anion vacancies, in a cell of 32 formula units, stress-free", "what_changes": "the element X", "about": "These values are gathered from the members' own records, and the series may have further members that aren't given here. A pair of members is compared in the methods that have both. The methods disagree on it if two put it in opposite orders, each by more than any stated margin, and it's otherwise too close to tell if one is within that margin. Signs are counted likewise. A percentage is null where the mean size is within the margin. Agreement between methods doesn't show that they're right.", "quantities": [{"quantity": "the monoclinic (P2₁/c) phase's energy over the polar phase's, in meV per formula unit", "methods_and_checks": ["DFT, from structures that the learned potential PET-MAD proposed. Each semilocal functional has its own relaxations, and any other method is a single point on those of r²SCAN+rVV10. The nearest checks against measurements follow, for r²SCAN+rVV10. The tetragonal phase's energy over the monoclinic's at 0 K, against the heats of that change in hot HfO2 and ZrO2: 28% too high on 2 values (mark 30%); the change is 98% off. This missed our marks. Whether the dopants with which one lab found a high remanent polarisation (Y, La, Sr, Ba, Nd, Sm and Er) favour polar over monoclinic HfO2, at 6.25%, more than those with a low one (Al, Ga, In, Mg, Co and Ni): 42 of 42 pairs go the right way. This met our marks. The order within either group wasn't tested. Which way HfO2's phases move with more Y, Sr, Ba, Mg or Ce, against experiment: 5 of 6 go the right way. This met our marks. The wrong one is Mg's."], "members": [{"member": "Al", "note": "Its own record lists a doubt. The cell that is listed as the polar phase is strongly distorted, and lies 25% of the way to the tetragonal phase.", "r²SCAN": -72.1, "PBEsol": -72.6, "LDA": -64.4, "HSE06": -79.8}, {"member": "Y", "note": "Its own record lists a doubt. The cell that is listed as the polar phase is strongly distorted, and lies 25% of the way to the antipolar phase.", "r²SCAN": -38.9, "PBEsol": -37.7, "LDA": -23.2, "HSE06": -47.1}, {"member": "La", "note": "Its own record lists a doubt. The cell that is listed as the polar phase is strongly distorted, and lies 31% of the way to the tetragonal phase.", "r²SCAN": -12.8, "PBEsol": -16.6, "LDA": -8.6, "HSE06": -21.7}, {"member": "Gd", "note": "Its own record lists a doubt. The cell that is listed as the polar phase is strongly distorted, and lies 26% of the way to the antipolar phase.", "r²SCAN": -31.4, "PBEsol": -30.7, "LDA": -16.5, "HSE06": -38.4}]}, {"quantity": "the tetragonal (P4₂/nmc) phase's energy over the polar phase's, in meV per formula unit", "methods_and_checks": ["DFT, from structures that the learned potential PET-MAD proposed. Each semilocal functional has its own relaxations, and any other method is a single point on those of r²SCAN+rVV10. The nearest checks against measurements follow, for r²SCAN+rVV10. The tetragonal phase's energy over the monoclinic's at 0 K, against the heats of that change in hot HfO2 and ZrO2: 28% too high on 2 values (mark 30%); the change is 98% off. This missed our marks. Whether the dopants with which one lab found a high remanent polarisation (Y, La, Sr, Ba, Nd, Sm and Er) favour polar over monoclinic HfO2, at 6.25%, more than those with a low one (Al, Ga, In, Mg, Co and Ni): 42 of 42 pairs go the right way. This met our marks. The order within either group wasn't tested. Which way HfO2's phases move with more Y, Sr, Ba, Mg or Ce, against experiment: 5 of 6 go the right way. This met our marks. The wrong one is Mg's."], "members": [{"member": "Al", "note": "Its own record lists a doubt. The cell that is listed as the polar phase is strongly distorted, and lies 25% of the way to the tetragonal phase. The cell that is listed as tetragonal is so only on average. It has distorted with the cell's own period, and only 41% of the Hf and Zr that could have eight bonds keep them. An undistorted tetragonal phase would lie higher.", "r²SCAN": -46.2, "PBEsol": -42.3, "LDA": -47.0, "HSE06": -50.0}, {"member": "Y", "note": "Its own record lists a doubt. The cell that is listed as the polar phase is strongly distorted, and lies 25% of the way to the antipolar phase. The cell that is listed as tetragonal is so only on average. It has distorted with the cell's own period, and only 46% of the Hf and Zr that could have eight bonds keep them. An undistorted tetragonal phase would lie higher.", "r²SCAN": -15.4, "PBEsol": -17.6, "LDA": -26.2, "HSE06": -17.9}, {"member": "La", "note": "Its own record lists a doubt. The cell that is listed as the polar phase is strongly distorted, and lies 31% of the way to the tetragonal phase. The cell that is listed as tetragonal is so only on average. It has distorted with the cell's own period, and only 31% of the Hf and Zr that could have eight bonds keep them. An undistorted tetragonal phase would lie higher.", "r²SCAN": -16.3, "PBEsol": -26.1, "LDA": -35.3, "HSE06": -22.4}, {"member": "Gd", "note": "In r²SCAN+rVV10 the tetragonal cell is nearer to the cubic phase than to the tetragonal one. Its own record lists a doubt. The cell that is listed as the polar phase is strongly distorted, and lies 26% of the way to the antipolar phase. The cell that is listed as tetragonal is so only on average. It has distorted with the cell's own period, and only 26% of the Hf and Zr that could have eight bonds keep them. An undistorted tetragonal phase would lie higher.", "r²SCAN": -29.7, "PBEsol": -31.6, "LDA": -38.4, "HSE06": -31.9}]}, {"quantity": "the polar phase's gap, in eV", "methods_and_checks": ["DFT, from structures that the learned potential PET-MAD proposed. Each semilocal functional has its own relaxations, and any other method is a single point on those of r²SCAN+rVV10. The gap counts a defect's level. The nearest checks against measurements follow. The HSE06 gap, against a film of Hf0.5Zr0.5O2: 6% too high on 1 value (mark 10%). This met our marks."], "members": [{"member": "Al", "note": "Its own record lists a doubt. The cell that is listed as the polar phase is strongly distorted, and lies 25% of the way to the tetragonal phase.", "r²SCAN+rVV10": 3.22, "r²SCAN": 3.27, "PBEsol": 2.83, "LDA": 2.75, "HSE06": 4.49}, {"member": "Y", "note": "Its own record lists a doubt. The cell that is listed as the polar phase is strongly distorted, and lies 25% of the way to the antipolar phase.", "r²SCAN+rVV10": 3.37, "r²SCAN": 3.37, "PBEsol": 3.0, "LDA": 3.01, "HSE06": 4.59}, {"member": "La", "note": "Its own record lists a doubt. The cell that is listed as the polar phase is strongly distorted, and lies 31% of the way to the tetragonal phase.", "r²SCAN+rVV10": 3.3, "r²SCAN": 3.33, "PBEsol": 2.93, "LDA": 2.92, "HSE06": 4.58}, {"member": "Gd", "note": "Its own record lists a doubt. The cell that is listed as the polar phase is strongly distorted, and lies 26% of the way to the antipolar phase.", "r²SCAN+rVV10": 3.38, "r²SCAN": 3.38, "PBEsol": 3.01, "LDA": 3.02, "HSE06": 4.6}], "agreement": {"margin": 0.03, "all methods": {"on_each_member's_sign": {"agree": 4, "disagree": 0}, "on_each_pair's_order": {"agree": 3, "disagree": 0, "too_close_to_tell": 3}}, "r²SCAN against r²SCAN+rVV10": {"on_each_member's_sign": {"agree": 4, "disagree": 0}, "on_each_pair's_order": {"agree": 5, "disagree": 0, "too_close_to_tell": 1}, "mean_difference": 0.02, "mean_absolute_difference_as_percent_of_the_mean_size": 0.6, "mean_absolute_difference_in_changes_between_members_as_percent_of_their_mean_size": 32.7}, "PBEsol against r²SCAN+rVV10": {"on_each_member's_sign": {"agree": 4, "disagree": 0}, "on_each_pair's_order": {"agree": 5, "disagree": 0, "too_close_to_tell": 1}, "mean_difference": -0.375, "mean_absolute_difference_as_percent_of_the_mean_size": 11.3, "mean_absolute_difference_in_changes_between_members_as_percent_of_their_mean_size": 10.9}, "LDA against r²SCAN+rVV10": {"on_each_member's_sign": {"agree": 4, "disagree": 0}, "on_each_pair's_order": {"agree": 5, "disagree": 0, "too_close_to_tell": 1}, "mean_difference": -0.393, "mean_absolute_difference_as_percent_of_the_mean_size": 11.8, "mean_absolute_difference_in_changes_between_members_as_percent_of_their_mean_size": 63.6}, "HSE06 against r²SCAN+rVV10": {"on_each_member's_sign": {"agree": 4, "disagree": 0}, "on_each_pair's_order": {"agree": 3, "disagree": 0, "too_close_to_tell": 3}, "mean_difference": 1.25, "mean_absolute_difference_as_percent_of_the_mean_size": 37.6, "mean_absolute_difference_in_changes_between_members_as_percent_of_their_mean_size": 41.8}}}, {"quantity": "the barrier to uniform reversal across the cation planes, in meV per formula unit", "methods_and_checks": ["DFT, from structures that the learned potential PET-MAD proposed. Each semilocal functional has its own relaxations, and any other method is a single point on those of r²SCAN+rVV10. A barrier is its top over the starting state, so it leaves out the larger climb from any lower structure on the way. Barriers have no measured values. The nearest checks against measurements follow, for r²SCAN+rVV10. The steepest slope of a uniform reversal's energy against its polarisation, on the route where it's least, against the coercive fields along c of (111) HfO2 films with Ce, Y or Zr: 7.7 times as large on 5 values (mark 50%). This missed our marks. Films switch by nuclei and moving walls."], "members": [{"member": "Al", "note": "Its own record lists a doubt. The cell that is listed as the polar phase is strongly distorted, and lies 25% of the way to the tetragonal phase.", "r²SCAN+rVV10": 168.0, "r²SCAN": 183.3, "PBEsol": 162.8, "LDA": 156.4, "HSE06": 196.1}, {"member": "Y", "note": "Its own record lists a doubt. The cell that is listed as the polar phase is strongly distorted, and lies 25% of the way to the antipolar phase.", "r²SCAN+rVV10": 157.0, "r²SCAN": 159.2, "PBEsol": 150.7, "LDA": 158.0, "HSE06": 166.4}, {"member": "La", "note": "Its own record lists a doubt. The cell that is listed as the polar phase is strongly distorted, and lies 31% of the way to the tetragonal phase. In LDA, the reversed state of the route across the cation planes distorted past our own limits for counting it as that phase, or changed its variant. On the route across the cation planes, in r²SCAN+rVV10, r²SCAN and PBEsol, an atom ends on another site than its own, as when it fills a vacancy. That hop is part of the route's energies and of the charge that it moves.", "r²SCAN+rVV10": 222.7, "r²SCAN": 240.6, "PBEsol": 214.9, "HSE06": 257.7}, {"member": "Gd", "note": "Its own record lists a doubt. The cell that is listed as the polar phase is strongly distorted, and lies 26% of the way to the antipolar phase.", "r²SCAN+rVV10": 155.2, "r²SCAN": 157.4, "PBEsol": 149.3, "LDA": 156.5, "HSE06": 164.6}], "agreement": {"margin": 2.0, "all methods": {"on_each_member's_sign": {"agree": 4, "disagree": 0}, "on_each_pair's_order": {"agree": 3, "disagree": 0, "too_close_to_tell": 3}}, "r²SCAN against r²SCAN+rVV10": {"on_each_member's_sign": {"agree": 4, "disagree": 0}, "on_each_pair's_order": {"agree": 5, "disagree": 0, "too_close_to_tell": 1}, "mean_difference": 9.4, "mean_absolute_difference_as_percent_of_the_mean_size": 5.3, "mean_absolute_difference_in_changes_between_members_as_percent_of_their_mean_size": 28.2}, "PBEsol against r²SCAN+rVV10": {"on_each_member's_sign": {"agree": 4, "disagree": 0}, "on_each_pair's_order": {"agree": 5, "disagree": 0, "too_close_to_tell": 1}, "mean_difference": -6.3, "mean_absolute_difference_as_percent_of_the_mean_size": 3.6, "mean_absolute_difference_in_changes_between_members_as_percent_of_their_mean_size": 3.8}, "HSE06 against r²SCAN+rVV10": {"on_each_member's_sign": {"agree": 4, "disagree": 0}, "on_each_pair's_order": {"agree": 5, "disagree": 0, "too_close_to_tell": 1}, "mean_difference": 20.5, "mean_absolute_difference_as_percent_of_the_mean_size": 11.7, "mean_absolute_difference_in_changes_between_members_as_percent_of_their_mean_size": 44.7}, "LDA against r²SCAN+rVV10": {"on_each_member's_sign": {"agree": 3, "disagree": 0}, "on_each_pair's_order": {"agree": 0, "disagree": 0, "too_close_to_tell": 3}, "mean_difference": -3.1, "mean_absolute_difference_as_percent_of_the_mean_size": 2.9, "mean_absolute_difference_in_changes_between_members_as_percent_of_their_mean_size": 100.8}}}, {"quantity": "the barrier on the lowest free path found, in meV per formula unit", "methods_and_checks": ["DFT, from structures that the learned potential PET-MAD proposed. Each semilocal functional has its own relaxations, and any other method is a single point on those of r²SCAN+rVV10. A barrier is its top over the starting state, so it leaves out the larger climb from any lower structure on the way. On a free path the rows of atoms needn't reverse in step, so its barrier depends on the cell's size. The main method is r²SCAN+rVV10. The other methods have only the saddle that is highest in the main one. Barriers have no measured values. The nearest checks against measurements follow, for r²SCAN+rVV10. The steepest slope of a uniform reversal's energy against its polarisation, on the route where it's least, against the coercive fields along c of (111) HfO2 films with Ce, Y or Zr: 7.7 times as large on 5 values (mark 50%). This missed our marks. Films switch by nuclei and moving walls."], "members": [{"member": "Al", "note": "The free path began as the route by the tetragonal structure. Its own record lists a doubt. The cell that is listed as the polar phase is strongly distorted, and lies 25% of the way to the tetragonal phase. In r²SCAN, PBEsol and LDA no saddle was found near the free path's top, so it has no value there. On the route by the tetragonal structure, in r²SCAN+rVV10, PBEsol and LDA, an atom ends on another site than its own, as when it fills a vacancy. That hop is part of the route's energies and of the charge that it moves. In PET-MAD the free path passes through a structure 21 meV per formula unit below both polar states. The barrier that is given counts from the start, and the climb out of that structure is larger.", "r²SCAN+rVV10": 7.2, "HSE06": 12.2}, {"member": "Y", "note": "Not every route had a reversed state to search towards. Its own record lists a doubt. The cell that is listed as the polar phase is strongly distorted, and lies 25% of the way to the antipolar phase.", "r²SCAN+rVV10": 54.8, "r²SCAN": 49.0, "PBEsol": 49.6, "LDA": 56.1, "HSE06": 48.3}, {"member": "La", "note": "Its rows are in step at its top. Not every route had a reversed state to search towards. Its own record lists a doubt. The cell that is listed as the polar phase is strongly distorted, and lies 31% of the way to the tetragonal phase. In r²SCAN no saddle was found near the free path's top, so it has no value there.", "PBEsol": 17.2, "LDA": 14.3, "HSE06": 23.2}, {"member": "Gd", "note": "Not every route had a reversed state to search towards. Its own record lists a doubt. The cell that is listed as the polar phase is strongly distorted, and lies 26% of the way to the antipolar phase.", "r²SCAN+rVV10": 56.2, "r²SCAN": 51.2, "PBEsol": 52.0, "LDA": 57.9, "HSE06": 50.3}]}, {"quantity": "the polarisation that reverses across the cation planes, in μC/cm²", "methods_and_checks": ["DFT, from structures that the learned potential PET-MAD proposed. Each semilocal functional has its own relaxations, and any other method is a single point on those of r²SCAN+rVV10. The nearest checks against measurements follow, for r²SCAN+rVV10. The polarisation by the tetragonal route, against spontaneous ones inferred from Y-doped HfO2 films: 12% off on 3 values (mark 20%). This met our marks. That polarisation, against √3 times the remanent one of (111) HfO2 films with Ce, Y or Zr: 2.1 times as large on 5 values (mark 20%); the changes are 46% off; 2 of 2 go the right way. This missed our marks. A remanent value counts only the part of a film that is polar and switches."], "members": [{"member": "Al", "note": "Its own record lists a doubt. The cell that is listed as the polar phase is strongly distorted, and lies 25% of the way to the tetragonal phase.", "r²SCAN+rVV10": 84.2, "r²SCAN": 89.0, "PBEsol": 83.4, "LDA": 81.3}, {"member": "Y", "note": "Its own record lists a doubt. The cell that is listed as the polar phase is strongly distorted, and lies 25% of the way to the antipolar phase.", "r²SCAN+rVV10": 70.7, "r²SCAN": 71.1, "PBEsol": 70.5, "LDA": 71.0}, {"member": "La", "note": "Its own record lists a doubt. The cell that is listed as the polar phase is strongly distorted, and lies 31% of the way to the tetragonal phase. In LDA, the reversed state of the route across the cation planes distorted past our own limits for counting it as that phase, or changed its variant. On the route across the cation planes, in r²SCAN+rVV10, r²SCAN and PBEsol, an atom ends on another site than its own, as when it fills a vacancy. That hop is part of the route's energies and of the charge that it moves.", "r²SCAN+rVV10": 80.6, "r²SCAN": 83.0, "PBEsol": 80.7}, {"member": "Gd", "note": "Its own record lists a doubt. The cell that is listed as the polar phase is strongly distorted, and lies 26% of the way to the antipolar phase.", "r²SCAN+rVV10": 70.1, "r²SCAN": 70.6, "PBEsol": 70.0, "LDA": 70.5}], "agreement": {"margin": 0.3, "all methods": {"on_each_member's_sign": {"agree": 4, "disagree": 0}, "on_each_pair's_order": {"agree": 6, "disagree": 0}}, "r²SCAN against r²SCAN+rVV10": {"on_each_member's_sign": {"agree": 4, "disagree": 0}, "on_each_pair's_order": {"agree": 6, "disagree": 0}, "mean_difference": 2.02, "mean_absolute_difference_as_percent_of_the_mean_size": 2.7, "mean_absolute_difference_in_changes_between_members_as_percent_of_their_mean_size": 28.9}, "PBEsol against r²SCAN+rVV10": {"on_each_member's_sign": {"agree": 4, "disagree": 0}, "on_each_pair's_order": {"agree": 6, "disagree": 0}, "mean_difference": -0.25, "mean_absolute_difference_as_percent_of_the_mean_size": 0.4, "mean_absolute_difference_in_changes_between_members_as_percent_of_their_mean_size": 5.4}, "LDA against r²SCAN+rVV10": {"on_each_member's_sign": {"agree": 3, "disagree": 0}, "on_each_pair's_order": {"agree": 3, "disagree": 0}, "mean_difference": -0.733, "mean_absolute_difference_as_percent_of_the_mean_size": 1.6, "mean_absolute_difference_in_changes_between_members_as_percent_of_their_mean_size": 23.4}}}]}